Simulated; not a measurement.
{"formula": "BaAgNbSe4", "space_group": "P2_1/m", "property": "dielectric response", "method": {"name": "r²SCAN perturbation theory for the field, and r²SCAN+rVV10 finite displacements for the vibrations, at 0 K", "program": "dft", "known_error": "In our tests against measurements, in r²SCAN, electronic permittivities over 5, in transition metals' compounds, were typically 16% too high (12 crystals)."}, "notes": ["The indices and the reflectance, at normal incidence, hold well below the gap and above the vibrations, and the polarisability is by Clausius and Mossotti's relation. A single permittivity is a mean over directions, and the single index and the reflectance follow from the mean electronic permittivity. The principal indices are listed lowest first, and the birefringence is their spread.", "Tensors have x along a and y in the plane of a and b, and a Born tensor is that of the atom at its site's listed position, with a row for each direction of the field. An element's sites are numbered in the structure's order.", "The listed frequencies are harmonic, at Γ and transverse, with each degenerate set given once, and a negative one is imaginary. Stability away from Γ wasn't calculated.", "The remaining notes are on the crystal's structure and ground state.", "r²SCAN+rVV10 puts Cu's and Ag's filled d levels too high, so such a compound's gap is typically 0.6 to 1.1 eV too narrow, and can close."], "values": {"static_permittivity": null, "electronic_permittivity": 6.57, "ionic_permittivity": null, "refractive_index": 2.56, "principal_refractive_indices": [2.489, 2.522, 2.676], "birefringence": 0.187, "reflectance_below_the_gap": 0.192, "electronic_polarisability_Å3_per_formula_unit": 31.1, "static_permittivity_tensor": null, "electronic_permittivity_tensor": [[7.04, 0, 0.28], [0, 6.19, 0], [0.28, 0, 6.47]], "born_charges_e": [{"site": "Ag", "mean": 0.78, "tensor": [[0.83, 0, -0.08], [0, 0.73, 0], [-0.03, 0, 0.78]]}, {"site": "Ba", "mean": 3.05, "tensor": [[2.58, 0, 0.36], [0, 2.76, 0], [-0.08, 0, 3.81]]}, {"site": "Nb", "mean": 2.65, "tensor": [[3.12, 0, 0.39], [0, 2.24, 0], [0.65, 0, 2.57]]}, {"site": "Se1", "mean": -1.86, "tensor": [[-2.32, 0, 0.94], [0, -0.99, 0], [0.84, 0, -2.29]]}, {"site": "Se2", "mean": -1.57, "tensor": [[-1.27, 0, -1.42], [0, -0.52, 0], [-1.06, 0, -2.93]]}, {"site": "Se3", "mean": -1.52, "tensor": [[-1.47, -0.81, -0.09], [-0.35, -2.11, -0.56], [-0.17, -0.4, -0.97]]}], "infrared_active_frequencies_cm-1": [19, 37, 42, 48, 66, 69, 89, 89, 100, 111, 116, 127, 147, 170, 253, 309, 316, 335], "permittivity_that_each_adds": null, "other_optical_frequencies_cm-1": [-7, 35, 35, 47, 55, 64, 71, 75, 81, 87, 91, 99, 104, 121, 126, 146, 170, 255, 303, 313, 333], "highest_polar_longitudinal_frequency_cm-1": 351}, "structure": {"cell": {"a": 6.259, "b": 7.461, "c": 8.871, "beta": 104.79}, "sites": [["Ag", "2e", 0.1966, 0.25, 0.3533], ["Ba", "2e", 0.262, 0.25, 0.9206], ["Nb", "2e", 0.6958, 0.25, 0.3109], ["Se", "2e", 0.8526, 0.25, 0.0857], ["Se", "2e", 0.9611, 0.25, 0.5576], ["Se", "4f", 0.4562, -0.0065, 0.2737]], "relaxed_in": "r²SCAN+rVV10", "starting_structure": "a calculated one from the Alexandria database"}, "ground_state": {"method": "r²SCAN+rVV10", "program": "dft", "energy_above_hull_meV_per_atom": 70, "magnetic_order": "none"}, "notes_on_the_results": {"notes": ["The static permittivity is too unsure to count as a result. A polar vibration, at 19 cm⁻¹, is too near zero to tell whether the crystal would distort, since for such a vibration a real frequency under 20 cm⁻¹ can't be told from an imaginary one. As calculated, the static permittivity would be 38.1 along b, and from 9.14 to 14.0 in the plane of a and c, with a mean of 20.4.", "The lowest optical vibration's kinetic energy is 84% Se and 13% Ba, and the highest one's 59% Nb and 40% Se.", "By site, the lowest vibration's kinetic energy is 51% Se1, 30% Se3 and 13% Ba.", "The structure's symmetry forbids piezoelectricity."]}, "run_times": {"this_property": ["r²SCAN+rVV10 finite-difference Γ-point phonons with their ground state (14 atoms, 36 k-points): 2.2 min on 16 vCPUs (Intel Xeon).", "r²SCAN DFPT permittivity and Born charges with their ground state (14 atoms, 36 k-points, further k-points of its own for the field's response): 34 s on 16 vCPUs (Intel Xeon).", "Together these used 44 vCPU-minutes."]}}